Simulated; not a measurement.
{"conductor": "Rh (fcc)", "grain_boundary": "asymmetric 35.4° boundary (1 -4 1)/(-11 -4 5) (Σ27)", "guest": "O", "series": ["One O atom in each repeat of the asymmetric 35.4° boundary (1 -4 1)/(-11 -4 5) (Σ27) of Rh (fcc)"], "method_of_the_energies": "Plane-wave PAW DFT in our DFT code, at 0 K, without vibrations or spin–orbit coupling. The periodic cell has 224 atoms, and two boundaries about 17 Å apart, which an inversion makes alike. r²SCAN relaxed its atoms (to 0.015 eV/Å, on a coarser mesh, and without the program's test for saddles) and its third vector. The energies are single points on a mesh of 22 k-points in the whole zone, in a single layer along the normal, with a Gaussian smearing of 0.15 eV extrapolated to none, and with the search for lower electronic states on. Those in PBEsol and RPBE are on r²SCAN's structures, scaled evenly to each method's own bulk volume. The plane waves fade out smoothly around 540 eV in r²SCAN, 510 eV in PBEsol and 510 eV in RPBE. The segregation energy is the cost of moving the guest to the boundary from the perfect crystal, so a negative one favours the boundary. In the perfect crystal the guest has the lowest of 3 forms that r²SCAN relaxed, in holes that a learned potential proposed or in an atom's place. That cell is fixed, and has 144 sites and 72 k-points. Any of the host's atoms that are gained or lost count at the bulk's energy. The clean boundary has the same cutoffs and k-points.", "method_of_the_resistance": "Landauer transmission at zero bias between two semi-infinite perfect crystals, from plane-wave PAW DFT in our DFT code, in r²SCAN, PBEsol and LAK (the meta-GGA of Lebeda, Aschebrock and Kümmel), all on one structure. The junction's potential comes from a slab of 313 atoms, with about 15 Å or more of each crystal, k-points that span 38 Å or more, a Gaussian smearing of 0.1 eV and no search for lower electronic states. Each crystal's potential comes from a bulk run of its own. The plane waves fade out smoothly around 540 eV in r²SCAN, 510 eV in PBEsol and 570 eV in LAK. The conductance per area, G, is averaged over the electrons' energies at 300 K, with the atoms at rest, and is summed over 50 inequivalent k-points in r²SCAN, on a fixed mesh of 12×8. With G₁ and G₂ the perfect crystals' ballistic conductances, the specific resistance is 1/G − (1/G₁ + 1/G₂)/2, a formula that takes the arriving electrons' directions to be randomised. 1 fΩ m² is 10⁻¹⁵ Ω m². The junction is one boundary of the periodic cell, cut midway to the next on each side, and not relaxed again. The program's second, refined self-consistent run was left out.", "structure_found_by": "The clean boundary is the lowest that r²SCAN relaxed after a search on learned potentials. The learned potential PET-MAD relaxed one O atom in each of 166 of the boundary's holes, which gave 146 unlike sites that lie within 4 Å of its plane and beside a disturbed atom. This series takes that potential's three lowest, and others spread evenly over its ranks. This one was number 1 from the lowest, and r²SCAN relaxed it, with no annealing. The guests repeat with the cell.", "tests": "For three lone O and C atoms at such boundaries in Ru and Cu, finer meshes at the boundary changed the segregation energy by at most 0.025 eV (2.5%). A finer sum over k-points, with 15 Å of each crystal in place of 11, changed the added resistance by at most 3% of itself. Thicker grains weren't tested with a guest. Without one, grains about 1.7 times as thick changed the resistance by 7% in MoSi2, by 4% in Cu and by under 2% in seven other conductors. On 15 ordered grain boundaries in 11 conductors, 25 Å of each crystal in the slab changed the resistance by at most 0.5%. As a second code, SIESTA with TBtrans repeated 21 of our smaller general boundaries and faults in PBEsol, on the same structures and by the same formula. Of those, 9 had guests, and all were drawn at random. Our DFT code's whole resistance differed from SIESTA's by a median 0.9%, and by at most 19%.", "lab_check": "We found no usable measurement of what a known amount of an impurity adds to a boundary's resistance. On elemental metals' clean boundaries this method missed its lab check, as in earlier studies, since real polycrystals resisted up to several times as much. These energies haven't been compared with measurements.", "geometry": {"chosen": "At random, from the boundaries with unlike planes on the two sides that fit a small periodic cell, are turned by over 15° and lie over 10° from a symmetric one, leaving out those near Σ3 to Σ11. It stands for a general boundary, but isn't a draw from a real film's.", "lower grain": {"plane": "(1 -4 1)", "along_x": "[1 0 -1]"}, "upper grain": {"plane": "(-11 -4 5)", "along_x": "[1 -4 -1]"}, "disorientation_deg": 35.4, "that_smallest_equivalent_rotation's_axis_from_the_boundary's_normal_deg": 18, "sigma": 27, "largest_strain_of_either_grain_in_the_plane_percent": 0.0, "r²SCAN_lattice_constants_A": [3.801, 3.801, 3.801]}, "guests_per_nm2": 1.09, "segregation_energy_eV": {"r²SCAN": -2.08, "PBEsol": -2.24, "RPBE": -1.94}, "resistance": {"r²SCAN": {"specific_resistance_fOhm_m2": 0.44, "conductance_per_fOhm_m2": 1.157, "perfect_crystal's_ballistic_conductance_per_fOhm_m2": {"lower grain": 2.36, "upper grain": 2.35}, "percent_of_channels_reflected": {"lower grain": 51.0, "upper grain": 50.7}, "percent_that_must_reflect_for_want_of_a_channel_at_the_same_wavevector_of_this_cell": {"lower grain": 5.0, "upper grain": 4.0}, "change_in_the_resistance_on_every_other_k_point_percent": 1.3}, "PBEsol": {"specific_resistance_fOhm_m2": 0.447, "conductance_per_fOhm_m2": 1.143, "perfect_crystal's_ballistic_conductance_per_fOhm_m2": {"lower grain": 2.35, "upper grain": 2.33}, "percent_of_channels_reflected": {"lower grain": 51.3, "upper grain": 50.9}, "percent_that_must_reflect_for_want_of_a_channel_at_the_same_wavevector_of_this_cell": {"lower grain": 5.0, "upper grain": 4.0}, "change_in_the_resistance_on_every_other_k_point_percent": 1.1}, "LAK": {"specific_resistance_fOhm_m2": 0.43, "conductance_per_fOhm_m2": 1.176, "perfect_crystal's_ballistic_conductance_per_fOhm_m2": {"lower grain": 2.39, "upper grain": 2.37}, "percent_of_channels_reflected": {"lower grain": 50.8, "upper grain": 50.3}, "percent_that_must_reflect_for_want_of_a_channel_at_the_same_wavevector_of_this_cell": {"lower grain": 6.0, "upper grain": 5.0}, "change_in_the_resistance_on_every_other_k_point_percent": 0.8}}, "its_range_across_methods_as_percent_of_their_mean": 3.9, "resistivity_that_one_such_boundary_across_a_line_every_10_nm_would_add_uOhm_cm": {"r²SCAN": 4.4, "PBEsol": 4.47, "LAK": 4.3}, "the_clean_boundary": {"r²SCAN_energy_J_m2": 1.65, "specific_resistance_fOhm_m2": {"r²SCAN": 0.445, "PBEsol": 0.456, "LAK": 0.432}}, "added_resistance": {"fOhm_m2": {"r²SCAN": -0.006, "PBEsol": -0.009, "LAK": -0.002}, "as_percent_of_the_clean": {"r²SCAN": -1.2, "PBEsol": -1.9, "LAK": -0.5}, "agreement": "It's within our margin of 1.5% in some of the methods.", "fOhm_m2_on_every_other_k_point": {"r²SCAN": -0.003, "PBEsol": -0.006, "LAK": -0.001}}, "the_boundary": {"about": "In r²SCAN, against the perfect crystal with as many atoms. An atom is disturbed if its dozen or so nearest neighbours lie, as a root mean square, over 0.27 Å from their places on either side. Those counts, the distances and the holes are of the host's atoms alone. A guest's neighbours reach to 1.25 times its shortest bond to another element, allowing for the atoms' sizes.", "guests": [{"height_over_the_boundary's_plane_A": 0.3, "neighbours_A": [["Rh", 1.98], ["Rh", 2.03], ["Rh", 2.06], ["Rh", 2.08]], "Voronoi_volume_A3": 12.3, "Bader_charge_e": -0.88}], "the_guest_in_the_bulk": {"sort": "an added atom", "neighbours_A": [["Rh", 1.91], ["Rh", 1.91], ["Rh", 1.91], ["Rh", 1.91]], "Voronoi_volume_A3": 10.2, "Bader_charge_e": -0.87}, "farthest_that_a_host_atom_moved_A": 0.97, "with_the_guests": {"repeat's_area_A2": 91.9, "excess_volume_A3_per_A2": 0.38, "disturbed_atoms_per_nm2": 35.9, "thickness_of_their_layer_A": 6.0, "change_in_pairs_within_3.24_A_per_nm2": {"Rh–Rh": -22.8}, "shortest_distances_A": {"Rh–Rh": {"here": 2.46, "in_the_bulk": 2.69}}, "roomiest_hole's_distance_to_its_atoms_A": {"here": 2.14, "in_the_bulk": 1.9}}, "clean": {"repeat's_area_A2": 91.9, "excess_volume_A3_per_A2": 0.34, "disturbed_atoms_per_nm2": 39.2, "thickness_of_their_layer_A": 6.5, "change_in_pairs_within_3.24_A_per_nm2": {"Rh–Rh": -22.8}, "shortest_distances_A": {"Rh–Rh": {"here": 2.44, "in_the_bulk": 2.69}}, "roomiest_hole's_distance_to_its_atoms_A": {"here": 2.11, "in_the_bulk": 1.9}}}, "structure": {"repeat_in_the_plane_A": [[8.0623, 0.0, 0.0], [2.6874, 11.4019, 0.0]], "lower_crystal": {"fills_the_heights_below_A": -0.224, "vectors_A": [[-2.6874, 0.0, 0.0], [0.0, -11.4019, 0.0], [1.3437, -4.4341, 0.4479]], "atoms_A": [["Rh", 4.031, 5.701, 0.0]]}, "atoms_between_A": [["Rh", 6.729, 5.701, -0.001], ["Rh", 1.344, 5.701, 0.0], ["Rh", 4.021, 5.701, 0.001], ["Rh", 8.065, 1.272, 0.457], ["Rh", 5.372, 1.269, 0.457], ["Rh", 2.685, 1.284, 0.492], ["Rh", 6.717, 8.219, 0.854], ["Rh", 4.027, 8.225, 0.869], ["Rh", 9.405, 8.23, 0.882], ["Rh", 8.08, 3.804, 1.36], ["Rh", 2.683, 3.813, 1.372], ["Rh", 5.379, 3.812, 1.374], ["Rh", 6.721, 10.753, 1.765], ["Rh", 9.396, 10.775, 1.776], ["Rh", 4.03, 10.768, 1.778], ["Rh", 5.376, 6.331, 2.231], ["Rh", 2.684, 6.333, 2.245], ["Rh", 8.062, 6.33, 2.251], ["Rh", 6.716, 1.917, 2.697], ["Rh", 4.034, 1.909, 2.716], ["Rh", 1.347, 1.923, 2.731], ["Rh", 5.381, 8.839, 3.084], ["Rh", 8.049, 8.845, 3.092], ["Rh", 2.677, 8.853, 3.104], ["Rh", 6.752, 4.417, 3.583], ["Rh", 4.012, 4.427, 3.599], ["Rh", 1.36, 4.444, 3.642], ["Rh", 8.041, -0.01, 3.992], ["Rh", 2.697, -0.005, 3.992], ["Rh", 5.358, 0.017, 4.004], ["Rh", 6.759, 6.966, 4.482], ["Rh", 3.982, 6.941, 4.487], ["Rh", 9.421, 6.938, 4.538], ["Rh", 8.04, 2.552, 4.978], ["Rh", 5.381, 2.565, 4.985], ["Rh", 2.708, 2.53, 5.027], ["Rh", 4.046, 9.479, 5.273], ["Rh", 9.345, 9.498, 5.275], ["Rh", 6.705, 9.532, 5.329], ["Rh", 5.395, 5.081, 5.684], ["Rh", 8.084, 5.082, 5.899], ["Rh", 2.676, 5.016, 5.978], ["Rh", 1.349, 0.631, 6.112], ["Rh", 6.694, 0.662, 6.236], ["Rh", 4.045, 0.67, 6.326], ["Rh", 5.384, 7.669, 6.577], ["Rh", 7.964, 7.707, 6.755], ["Rh", 2.794, 7.547, 6.841], ["Rh", 2.621, 10.068, 7.276], ["Rh", 1.127, 2.971, 7.323], ["Rh", 4.026, 3.084, 7.35], ["Rh", 8.048, 10.193, 7.566], ["Rh", 5.487, 10.134, 7.653], ["Rh", 6.568, 4.096, 7.714], ["Rh", 4.505, 5.699, 7.945], ["O", 9.337, 7.488, 8.227], ["Rh", 6.886, 1.767, 8.453], ["Rh", 1.068, 0.467, 8.562], ["Rh", 8.141, 5.987, 8.719], ["Rh", 2.382, 4.712, 8.771], ["Rh", 5.988, 7.726, 9.041], ["Rh", 4.603, 0.768, 9.228], ["Rh", 3.765, 9.157, 9.316], ["Rh", 9.613, 10.729, 9.494], ["Rh", 2.52, 2.288, 9.61], ["Rh", 8.223, 3.655, 9.784], ["Rh", 5.985, 5.184, 9.992], ["Rh", 3.761, 6.689, 10.162], ["Rh", 9.588, 8.144, 10.183], ["Rh", 7.338, 9.657, 10.265], ["Rh", 5.144, 11.13, 10.548], ["Rh", 8.214, 1.215, 10.788], ["Rh", 5.938, 2.643, 10.793], ["Rh", 3.775, 4.15, 10.996], ["Rh", 1.508, 5.602, 11.102], ["Rh", 7.345, 7.111, 11.238], ["Rh", 5.146, 8.58, 11.46], ["Rh", 2.873, 10.04, 11.627], ["Rh", 5.98, 0.152, 11.76], ["Rh", 3.77, 1.597, 11.86], ["Rh", 1.529, 3.085, 12.028], ["Rh", 7.342, 4.557, 12.172], ["Rh", 5.117, 6.044, 12.354], ["Rh", 2.846, 7.515, 12.484], ["Rh", 8.671, 8.988, 12.576], ["Rh", 6.462, 10.478, 12.771], ["Rh", 1.525, 0.551, 12.933], ["Rh", 7.325, 2.048, 13.101], ["Rh", 5.099, 3.509, 13.218], ["Rh", 2.864, 4.993, 13.37], ["Rh", 8.682, 6.46, 13.504], ["Rh", 6.466, 7.947, 13.68], ["Rh", 4.213, 9.414, 13.827], ["Rh", 10.023, 10.899, 13.968], ["Rh", 5.098, 0.984, 14.134], ["Rh", 2.868, 2.456, 14.262], ["Rh", 8.687, 3.932, 14.415], ["Rh", 6.448, 5.414, 14.561], ["Rh", 4.204, 6.898, 14.724], ["Rh", 10.012, 8.366, 14.851], ["Rh", 7.803, 9.846, 15.022], ["Rh", 5.555, 11.315, 15.153], ["Rh", 0.619, 1.402, 15.304], ["Rh", 6.443, 2.886, 15.482], ["Rh", 4.205, 4.359, 15.609], ["Rh", 1.968, 5.833, 15.748], ["Rh", 7.797, 7.309, 15.919], ["Rh", 5.558, 8.784, 16.055], ["Rh", 3.304, 10.265, 16.196], ["Rh", 6.448, 0.35, 16.373], ["Rh", 4.205, 1.822, 16.509], ["Rh", 1.967, 3.295, 16.648], ["Rh", 7.799, 4.776, 16.808], ["Rh", 5.552, 6.256, 16.955]], "upper_crystal": {"fills_the_heights_above_A": 17.03, "vectors_A": [[8.0623, 0.0, 0.0], [2.6874, 11.4019, 0.0], [-2.2395, 1.478, 0.1493]], "atoms_A": [["Rh", 5.552, 6.256, 16.955]]}}, "run_times": ["relaxations of the guest in the boundary's holes, on the learned potential PET-MAD (224 atoms): 872 s on 32 vCPUs (AMD EPYC).", "r²SCAN relaxation of the boundary with its guest, in our DFT code (224 atoms): 367 s on 32 vCPUs (Intel Xeon).", "r²SCAN single points of the grains' perfect crystals, in our DFT code (1 atoms): 13 s on 16 vCPUs (AMD EPYC 9755).", "r²SCAN relaxation of the clean boundary, in our DFT code (222 atoms): 232 s on 32 vCPUs (Intel Xeon).", "relaxations of the guest in the perfect crystal's holes, on the learned potential PET-MAD (145 atoms): 76 s on 32 vCPUs (AMD EPYC).", "r²SCAN relaxation of the guest in the perfect crystal, in our DFT code, 3 runs (144 to 145 atoms): 12 to 27 s each on one H200.", "r²SCAN single point of the perfect supercell, in our DFT code, 2 runs (144 atoms): 12 to 71 s each on one H200.", "r²SCAN single point of the guest in the perfect crystal, in our DFT code (145 atoms): 108 s on one H200.", "PBEsol relaxation of the bulk, in our DFT code (1 atoms): 6 s on 16 vCPUs (AMD EPYC).", "PBEsol single point of the guest in the perfect crystal, in our DFT code (145 atoms): 65 s on one H200.", "PBEsol single point of the perfect supercell, in our DFT code (144 atoms): 40 s on one H200.", "RPBE relaxation of the bulk, in our DFT code (1 atoms): 6 s on 16 vCPUs (AMD EPYC).", "RPBE single point of the guest in the perfect crystal, in our DFT code (145 atoms): 72 s on one H200.", "RPBE single point of the perfect supercell, in our DFT code (144 atoms): 49 s on one H200.", "r²SCAN single point of the bicrystal with its guests, in our DFT code (224 atoms): 106 s on one H100.", "r²SCAN single points of the grains' perfect crystals, in our DFT code (1 atoms): 19 s on one H100.", "PBEsol single point of the bicrystal with its guests, in our DFT code (224 atoms): 55 s on one H100.", "PBEsol single points of the grains' perfect crystals, in our DFT code (1 atoms): 16 s on one H100.", "RPBE single point of the bicrystal with its guests, in our DFT code (224 atoms): 56 s on one H100.", "RPBE single points of the grains' perfect crystals, in our DFT code (1 atoms): 16 s on one H100.", "r²SCAN single point of the bicrystal, in our DFT code (222 atoms): 110 s on one H100.", "PBEsol single point of the bicrystal, in our DFT code (222 atoms): 60 s on one H100.", "RPBE single point of the bicrystal, in our DFT code (222 atoms): 52 s on one H100.", "r²SCAN transmission in our DFT code, 2 runs (312 to 313 atoms): 294 to 306 s each on one H100.", "PBEsol transmission in our DFT code, 2 runs (312 to 313 atoms): 246 to 257 s each on one H100.", "LAK transmission in our DFT code, 2 runs (312 to 313 atoms): 308 to 326 s each on one H100.", "r²SCAN relaxation of the boundary with its guests taken out again, in our DFT code (222 atoms): 26 s on one H100."]}